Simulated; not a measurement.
{"formula": "RbLaF4", "space_group": "P4/mmm", "property": "band gap", "method": {"name": "HSE06, without phonons or spin–orbit coupling, but for the values that name the coupling", "program": "dft"}, "values": {"band_gap_eV": 8.56, "gap_type": "indirect", "valence_top_at": "M", "conduction_bottom_at": "Γ", "least_direct_gap_eV": 8.94, "least_direct_gap_at": "Γ", "band_gap_with_spin_orbit_eV": 8.53}, "structure": {"cell": {"a": 4.097, "c": 6.542}, "sites": [["Rb", "1a", 0, 0, 0], ["La", "1d", 0.5, 0.5, 0.5], ["F", "4i", 0, 0.5, 0.2962]], "relaxed_in": "r²SCAN", "starting_structure": "a calculated one from the Alexandria database"}, "ground_state": {"method": "r²SCAN", "program": "dft", "energy_above_hull_meV_per_atom": 24, "band_gap_eV": 7.04, "magnetic_order": "none"}, "notes_on_the_results": {"notes": ["The gap with spin–orbit coupling is HSE06's, less the 0.03 eV that the coupling takes from the gap in r²SCAN on this structure.", "The remaining notes are on the crystal's structure and ground state.", "The crystal lies 24 meV per atom above another structure of this formula, a measured one (COD 4328355) in space group Pnma."], "on_the_method": {"known_error": "In our tests on 19 halides to which it gave over 6 eV, HSE06 was 2 eV narrower than the measured gap on average."}}, "run_times": {"this_property": ["HSE06 single point with band energies (6 atoms, 75 k-points, bands at 6 k-points): 7 s on 16 vCPUs (Intel Xeon).", "r²SCAN+SOC single point with band energies (6 atoms, 96 k-points, with a search for the band edges over many further k-points): 7 s on 16 vCPUs (Intel Xeon).", "Together these used 3.7 vCPU-minutes.", "Of these, the runs added for a study of the band edges with spin–orbit coupling (methods run: r²SCAN+SOC) used 1.9 vCPU-minutes.", "A calculation may also rest on runs that weren't added for it."]}}